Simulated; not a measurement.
{"formula": "BaAg2SnSeS3", "space_group": "P1", "property": "point defect", "of": {"defect": "interstitial H"}, "method": {"name": "HSE06 supercell at one k-point, with the atoms held where r²SCAN+rVV10 left them after a search in PBEsol, and corrected for its size", "program": "VASP 6.6.1, with our DFT code for the band gap and the permittivities, our DFT code for the step to the valence-band top, and pydefect 0.10.1 for the correction", "known_error": "Hydrogen's levels were 0.09 eV from measured ones on average in eight semiconductors. Any check of this hybrid's levels against measurement, here or in the notes, used r²SCAN's step from the supercell's highest filled level to the valence-band top. None was repeated with the hybrid's own step, which is used here. That step is calculated in our DFT code, and is taken to be the same in VASP."}, "notes": ["Charges from +1 to −1 were calculated, in a supercell of 48 atoms whose images lie 10.9 Å apart. There, at one mean-value k-point, away from Γ, VASP relaxed 13 defect structures with PBEsol, and then, with r²SCAN+rVV10, the best at each charge that the defect held. A relaxation stops, often at its first step in the second functional, once it is predicted to gain under 4 meV more in the first or 8 meV in the second, and that gain is counted. One that runs out of steps may have up to 50 meV left. The size correction (after Kumagai and Oba) uses a static permittivity of 10.1 to 14.6 by axis.", "Only its likeliest places were calculated, so a lower one may have been missed. Only the nearest neighbours are listed, so longer bonds may be left out.", "The remaining notes are on the crystal's structure and ground state.", "r²SCAN+rVV10 puts Cu's and Ag's filled d levels too high, so such a compound's gap is typically 0.6 to 1.1 eV too narrow, and can close."], "values": {"host_band_gap_eV": 1.21, "stable_charges": [1, -1], "transition_levels": [{"charges": "+1/-1", "above_valence_band_eV": 0.44, "below_conduction_band_eV": 0.77}]}, "structure": {"cell": {"a": 6.4, "b": 6.44, "c": 6.487, "alpha": 115.2, "beta": 111.86, "gamma": 101.19}, "sites": [["Ag", "1a", 0, 0, 0], ["Ag", "1a", 0.3861, 0.356, 1.0005], ["Ba", "1a", 0.7019, 0.1931, 0.512], ["Sn", "1a", 0.1956, 0.6853, 0.4907], ["Se", "1a", 0.2312, 0.7214, 0.9069], ["S", "1a", 0.1741, 0.0612, 0.5101], ["S", "1a", 0.5612, 0.6531, 0.4849], ["S", "1a", 0.8306, 0.3162, 0.105]], "relaxed_in": "r²SCAN+rVV10", "starting_structure": "a calculated one from the Open Quantum Materials Database"}, "ground_state": {"method": "r²SCAN+rVV10", "program": "our DFT code", "energy_above_hull_meV_per_atom": 4, "magnetic_order": "none"}, "notes_on_the_results": {"notes": ["VASP then ran HSE06 on three of the defect's structures and on the perfect cell, with the atoms held. Those are the states that were stable in r²SCAN or might become so, and the hybrid hasn't tested any other charge. The valence-band top is the perfect cell's highest level, moved by HSE06's own step from its k-point to the true top, and the gap of 1.2 eV is HSE06's by our DFT code. These values leave out spin–orbit coupling, which hardly changes the ground state's gap. The step from the perfect cell's highest filled level to the valence-band top is 0.84 eV, by two HSE06 runs in our DFT code on r²SCAN+rVV10's structures: the perfect supercell at its one k-point, and the crystal's own cell on a k-mesh. Having only one k-point shifts that level, usually downwards through the exact exchange, and counting the step from it cancels that error.", "As the Fermi level rises through the gap, the defect's charge goes from +1 to −1. (+1/−1) lies 0.44 eV above the valence-band top and 0.77 eV below the conduction-band bottom. It takes more than one electron at once (negative U), and there the charge 0 lies 0.39 eV higher by a hydrogen-like estimate.", "Counting from the valence-band top, the study from r²SCAN+rVV10's energies, in the same gap, has (+1/−1) at 0.36 eV.", "At a charge of +1, it has 1 S at 1.37 Å. At a charge of −1, it has 2 Ag at 1.81 to 1.84 Å, and 2 Ag atoms have moved 0.8 Å towards it."]}, "run_times": {"this_property": ["Our DFT code, r²SCAN single point (8 atoms, 4×4×4 k-mesh): 13 s on 4 vCPUs (AMD EPYC).", "Our DFT code, r²SCAN single point (8 atoms, 6×6×6 k-mesh): 13 s on 16 vCPUs (AMD EPYC).", "Our DFT code, r²SCAN single point with band energies (8 atoms, 5×5×5 k-mesh, bands at 373 k-points): 24 s on 16 vCPUs (AMD EPYC).", "Our DFT code, r²SCAN single point with band energies, 2 runs (8 atoms, 5×5×5 k-mesh): 21 s (bands at 15 k-points) and 25 s (bands at 30 k-points) on 4 vCPUs (AMD EPYC).", "Our DFT code, HSE06 single point with band energies (8 atoms, 100 k-points, bands at 2 k-points): 5.1 min on 16 vCPUs (AMD EPYC).", "Our DFT code, r²SCAN single point with band energies (8 atoms, 5×5×5 k-mesh, bands at 4 k-points): 26 s on 4 vCPUs (AMD EPYC).", "Our DFT code, r²SCAN DFPT Γ-point phonons, permittivity and Born charges with their ground state (8 atoms, 5×5×5 k-mesh, further k-points of its own for the field's response): 73 s on 16 vCPUs (AMD EPYC).", "pydefect, finite-size charge corrections, 15 runs: 2 to 3 s each on 4 vCPUs (AMD EPYC), summing to 32 s.", "Our DFT code, HSE06 single point of the perfect supercell for the step to the valence-band top (48 atoms, 1 k-point): 46 s on 16 vCPUs (Intel Xeon).", "Our DFT code, HSE06 single point with band edges for the step to the valence-band top (8 atoms, 125 k-points): 68 s on 16 vCPUs (Intel Xeon).", "Its runs, timed or not, include those on the perfect crystal, and the semilocal search for the defect's structures."]}}